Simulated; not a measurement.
{"material": "amorphous P₀.₈La₀.₂O₂.₃ on 4H-SiC", "family": "amorphous insulators on GaN and silicon carbide", "design": {"channel": "4H-SiC", "host": "P", "guest": "La", "share": 0.2, "nitrogen": 0}, "what": "one periodic stack of amorphous P₀.₈La₀.₂O₂.₃ and 4H-SiC(0001), with two interfaces", "formula": "La6C120H24O81P24Si120", "method": "Quenched from the melt with the learned potential PET-MAD, and partly relaxed in r²SCAN with the channel's inner planes held. The barriers use this stack's line-up, HSE06 edges for the channel, and dielectric-dependent PBE0 edges for the vibrating glass. The channel is two mirrored halves, whose backs are capped with hydrogen and face each other across a gap.", "check_against_measurements": {"summary": "Barriers for holes were compared with 18 photoemission values from three groups, mostly of simple oxides on GaN. A change of insulator within one group's values was 0.63 eV off, against 1.03 eV for predicting no change, but among the metal oxides alone it was hardly better than predicting no change. Barriers for electrons failed the same check (1.6 eV off, no better than no change), and oxynitrides, the interface's own dipole and the other properties are unchecked.", "properties": {"barrier for holes": {"bar": "missed, with an error in a change of 0.63 eV, where 0.5 was allowed and predicting no change gives 1.03", "least_change_taken_as_resolved": "0.65 eV"}}, "failed": {"barrier for electrons": "an error in a change of 1.63 eV, against a bar of 0.50 and 1.60 for predicting no change"}}, "known_limit": "Against 12 measured cases on GaN and SiC, ten of this method's conduction edges were within about 0.8 eV, as often high as low. MgO's was about 3 eV too low, and that of an oxide of Al and Ti 1.5 eV too high. So a change in the barrier for electrons between insulators was no better than predicting none.", "caveats": ["By our own rule, a cell is partly crystallised if its cations' strongest Bragg peak is over half a perfect crystal's. Glassy ones have 0.15 to 0.4 of it, and some lie between.", "The hybrid's gaps of these glasses can miss those of real films by about 2 eV either way. Silica's is 9.9 eV against a measured 8.9 (Afanas'ev and Stesmans, 2000), and MgO's barriers on GaN are 2.3 eV for holes and 0.1 for electrons, against a measured 1.2 and 2.8 (Supardan and colleagues, 2019)."], "quench_ps": 13.8, "partly_crystallised": false, "strongest_bragg_peak_of_the_cations": 0.241, "barriers_ev": {"electrons": 4.607, "holes": 1.287}, "r2scan_gap_at_one_k_point_ev": 1.908, "largest_force_left_ev_angstrom": 0.162, "structure_from_learned_potential": {"lattice_angstrom": [[9.228, 5.328, 0.0], [-9.228, 5.328, 0.0], [0.0, 0.0, 47.593]], "sites_fractional": [["Si", 0.9975, 0.502, 0.5745], ["Si", 0.1695, 0.8389, 0.577], ["Si", 0.9929, 0.0016, 0.5743], ["Si", 0.171, 0.3382, 0.5754], ["Si", 0.3342, 0.6646, 0.5757], ["Si", 0.325, 0.1576, 0.5779], ["Si", 0.4951, 0.4994, 0.5754], ["Si", 0.667, 0.8368, 0.5745], ["Si", 0.5035, 0.0082, 0.5782], ["Si", 0.6692, 0.3354, 0.5738], ["Si", 0.833, 0.6645, 0.5749], ["Si", 0.8312, 0.1645, 0.5744], ["C", 0.1672, 0.6691, 0.564], ["C", 0.3338, 0.0006, 0.5629], ["C", 0.1645, 0.167, 0.5634], ["C", 0.3334, 0.5011, 0.5607], ["C", 0.4987, 0.8356, 0.5639], ["C", 0.4957, 0.3297, 0.5646], ["C", 0.6656, 0.6664, 0.5636], ["C", 0.8302, 0.0004, 0.5602], ["C", 0.6688, 0.1697, 0.562], ["C", 0.8331, 0.5015, 0.5605], ["C", 0.9992, 0.8348, 0.5637], ["C", 0.0005, 0.3344, 0.5637], ["Si", 0.1672, 0.6677, 0.5233], ["Si", 0.3336, 0.0002, 0.5233], ["Si", 0.1667, 0.1668, 0.5231], ["Si", 0.3334, 0.5002, 0.5221], ["Si", 0.4995, 0.834, 0.5234], ["Si", 0.4983, 0.3318, 0.5234], ["Si", 0.6663, 0.6665, 0.523], ["Si", 0.8326, 0.0, 0.5217], ["Si", 0.6668, 0.1668, 0.5226], ["Si", 0.8333, 0.5002, 0.5218], ["Si", 0.0001, 0.8336, 0.5231], ["Si", 0.0001, 0.3335, 0.523], ["C", 0.1667, 0.5, 0.5098], ["C", 0.3333, 0.8333, 0.5098], ["C", 0.1667, 1.0, 0.5098], ["C", 0.3333, 0.3333, 0.5098], ["C", 0.5, 0.6667, 0.5098], ["C", 0.5, 0.1667, 0.5098], ["C", 0.6667, 0.5, 0.5098], ["C", 0.8333, 0.8333, 0.5098], ["C", 0.6667, 1.0, 0.5098], ["C", 0.8333, 0.3333, 0.5098], ["C", 0.0, 0.6667, 0.5098], ["C", 0.0, 0.1667, 0.5098], ["Si", 0.1667, 0.5, 0.47], ["Si", 0.3333, 0.8333, 0.47], ["Si", 0.1667, 1.0, 0.47], ["Si", 0.3333, 0.3333, 0.47], ["Si", 0.5, 0.6667, 0.47], ["Si", 0.5, 0.1667, 0.47], ["Si", 0.6667, 0.5, 0.47], ["Si", 0.8333, 0.8333, 0.47], ["Si", 0.6667, 1.0, 0.47], ["Si", 0.8333, 0.3333, 0.47], ["Si", 0.0, 0.6667, 0.47], ["Si", 0.0, 0.1667, 0.47], ["C", 0.1667, 0.6667, 0.4567], ["C", 0.3333, 0.0, 0.4567], ["C", 0.1667, 0.1667, 0.4567], ["C", 0.3333, 0.5, 0.4567], ["C", 0.5, 0.8333, 0.4567], ["C", 0.5, 0.3333, 0.4567], ["C", 0.6667, 0.6667, 0.4567], ["C", 0.8333, 0.0, 0.4567], ["C", 0.6667, 0.1667, 0.4567], ["C", 0.8333, 0.5, 0.4567], ["C", 0.0, 0.8333, 0.4567], ["C", 0.0, 0.3333, 0.4567], ["Si", 0.1667, 0.6667, 0.4171], ["Si", 0.3333, 0.0, 0.4171], ["Si", 0.1667, 0.1667, 0.4171], ["Si", 0.3333, 0.5, 0.4171], ["Si", 0.5, 0.8333, 0.4171], ["Si", 0.5, 0.3333, 0.4171], ["Si", 0.6667, 0.6667, 0.4171], ["Si", 0.8333, 0.0, 0.4171], ["Si", 0.6667, 0.1667, 0.4171], ["Si", 0.8333, 0.5, 0.4171], ["Si", 0.0, 0.8333, 0.4171], ["Si", 0.0, 0.3333, 0.4171], ["C", 1.0, 0.5, 0.404], ["C", 0.1667, 0.8333, 0.404], ["C", 0.0, 0.0, 0.404], ["C", 0.1667, 0.3333, 0.404], ["C", 0.3333, 0.6667, 0.404], ["C", 0.3333, 0.1667, 0.404], ["C", 0.5, 0.5, 0.404], ["C", 0.6667, 0.8333, 0.404], ["C", 0.5, 1.0, 0.404], ["C", 0.6667, 0.3333, 0.404], ["C", 0.8333, 0.6667, 0.404], ["C", 0.8333, 0.1667, 0.404], ["Si", 1.0, 0.5, 0.3642], ["Si", 0.1667, 0.8333, 0.3642], ["Si", 0.0, 0.0, 0.3642], ["Si", 0.1667, 0.3333, 0.3642], ["Si", 0.3333, 0.6667, 0.3642], ["Si", 0.3333, 0.1667, 0.3642], ["Si", 0.5, 0.5, 0.3642], ["Si", 0.6667, 0.8333, 0.3642], ["Si", 0.5, 1.0, 0.3642], ["Si", 0.6667, 0.3333, 0.3642], ["Si", 0.8333, 0.6667, 0.3642], ["Si", 0.8333, 0.1667, 0.3642], ["C", 0.1667, 0.6667, 0.3509], ["C", 0.3333, 0.0, 0.3509], ["C", 0.1667, 0.1667, 0.3509], ["C", 0.3333, 0.5, 0.3509], ["C", 0.5, 0.8333, 0.3509], ["C", 0.5, 0.3333, 0.3509], ["C", 0.6667, 0.6667, 0.3509], ["C", 0.8333, 0.0, 0.3509], ["C", 0.6667, 0.1667, 0.3509], ["C", 0.8333, 0.5, 0.3509], ["C", 0.0, 0.8333, 0.3509], ["C", 0.0, 0.3333, 0.3509], ["H", 0.1667, 0.6667, 0.3285], ["H", 0.3333, 0.0, 0.3285], ["H", 0.1667, 0.1667, 0.3285], ["H", 0.3333, 0.5, 0.3285], ["H", 0.5, 0.8333, 0.3285], ["H", 0.5, 0.3333, 0.3285], ["H", 0.6667, 0.6667, 0.3285], ["H", 0.8333, 0.0, 0.3285], ["H", 0.6667, 0.1667, 0.3285], ["H", 0.8333, 0.5, 0.3285], ["H", 0.0, 0.8333, 0.3285], ["H", 0.0, 0.3333, 0.3285], ["Si", 0.0054, 0.5039, 0.0005], ["Si", 0.1713, 0.84, 0.0006], ["Si", 0.0021, 0.0053, 0.9968], ["Si", 0.1678, 0.3401, 0.9997], ["Si", 0.3321, 0.6673, 0.001], ["Si", 0.3343, 0.1676, 0.0022], ["Si", 0.5036, 0.5012, 0.0006], ["Si", 0.6643, 0.8332, 0.9983], ["Si", 0.4974, 0.003, 0.002], ["Si", 0.6666, 0.3374, 0.0013], ["Si", 0.831, 0.6649, 0.9996], ["Si", 0.8319, 0.1737, 0.9995], ["C", 0.1683, 0.6716, 0.0136], ["C", 0.3329, 0.0021, 0.0155], ["C", 0.1674, 0.1716, 0.012], ["C", 0.3366, 0.5024, 0.0131], ["C", 0.4999, 0.8352, 0.0123], ["C", 0.5001, 0.335, 0.0142], ["C", 0.6678, 0.67, 0.013], ["C", 0.8319, 0.0028, 0.0106], ["C", 0.6651, 0.1694, 0.0133], ["C", 0.8368, 0.502, 0.013], ["C", 0.9994, 0.8349, 0.011], ["C", 0.0006, 0.3355, 0.0134], ["Si", 0.1668, 0.6677, 0.0533], ["Si", 0.333, 0.0001, 0.0541], ["Si", 0.1663, 0.1676, 0.0525], ["Si", 0.334, 0.5, 0.053], ["Si", 0.5001, 0.8334, 0.0529], ["Si", 0.4998, 0.3336, 0.0536], ["Si", 0.667, 0.6678, 0.0529], ["Si", 0.8331, 0.0004, 0.0519], ["Si", 0.6665, 0.1673, 0.0532], ["Si", 0.8344, 0.5006, 0.053], ["Si", 0.9996, 0.8336, 0.0521], ["Si", 1.0, 0.3333, 0.0531], ["C", 0.1667, 0.5, 0.066], ["C", 0.3333, 0.8333, 0.066], ["C", 0.1667, 1.0, 0.066], ["C", 0.3333, 0.3333, 0.066], ["C", 0.5, 0.6667, 0.066], ["C", 0.5, 0.1667, 0.066], ["C", 0.6667, 0.5, 0.066], ["C", 0.8333, 0.8333, 0.066], ["C", 0.6667, 1.0, 0.066], ["C", 0.8333, 0.3333, 0.066], ["C", 0.0, 0.6667, 0.066], ["C", 0.0, 0.1667, 0.066], ["Si", 0.1667, 0.5, 0.1058], ["Si", 0.3333, 0.8333, 0.1058], ["Si", 0.1667, 1.0, 0.1058], ["Si", 0.3333, 0.3333, 0.1058], ["Si", 0.5, 0.6667, 0.1058], ["Si", 0.5, 0.1667, 0.1058], ["Si", 0.6667, 0.5, 0.1058], ["Si", 0.8333, 0.8333, 0.1058], ["Si", 0.6667, 1.0, 0.1058], ["Si", 0.8333, 0.3333, 0.1058], ["Si", 0.0, 0.6667, 0.1058], ["Si", 0.0, 0.1667, 0.1058], ["C", 0.1667, 0.6667, 0.1191], ["C", 0.3333, 0.0, 0.1191], ["C", 0.1667, 0.1667, 0.1191], ["C", 0.3333, 0.5, 0.1191], ["C", 0.5, 0.8333, 0.1191], ["C", 0.5, 0.3333, 0.1191], ["C", 0.6667, 0.6667, 0.1191], ["C", 0.8333, 0.0, 0.1191], ["C", 0.6667, 0.1667, 0.1191], ["C", 0.8333, 0.5, 0.1191], ["C", 0.0, 0.8333, 0.1191], ["C", 0.0, 0.3333, 0.1191], ["Si", 0.1667, 0.6667, 0.1587], ["Si", 0.3333, 0.0, 0.1587], ["Si", 0.1667, 0.1667, 0.1587], ["Si", 0.3333, 0.5, 0.1587], ["Si", 0.5, 0.8333, 0.1587], ["Si", 0.5, 0.3333, 0.1587], ["Si", 0.6667, 0.6667, 0.1587], ["Si", 0.8333, 0.0, 0.1587], ["Si", 0.6667, 0.1667, 0.1587], ["Si", 0.8333, 0.5, 0.1587], ["Si", 0.0, 0.8333, 0.1587], ["Si", 0.0, 0.3333, 0.1587], ["C", 1.0, 0.5, 0.1718], ["C", 0.1667, 0.8333, 0.1718], ["C", 0.0, 0.0, 0.1718], ["C", 0.1667, 0.3333, 0.1718], ["C", 0.3333, 0.6667, 0.1718], ["C", 0.3333, 0.1667, 0.1718], ["C", 0.5, 0.5, 0.1718], ["C", 0.6667, 0.8333, 0.1718], ["C", 0.5, 1.0, 0.1718], ["C", 0.6667, 0.3333, 0.1718], ["C", 0.8333, 0.6667, 0.1718], ["C", 0.8333, 0.1667, 0.1718], ["Si", 1.0, 0.5, 0.2116], ["Si", 0.1667, 0.8333, 0.2116], ["Si", 0.0, 0.0, 0.2116], ["Si", 0.1667, 0.3333, 0.2116], ["Si", 0.3333, 0.6667, 0.2116], ["Si", 0.3333, 0.1667, 0.2116], ["Si", 0.5, 0.5, 0.2116], ["Si", 0.6667, 0.8333, 0.2116], ["Si", 0.5, 1.0, 0.2116], ["Si", 0.6667, 0.3333, 0.2116], ["Si", 0.8333, 0.6667, 0.2116], ["Si", 0.8333, 0.1667, 0.2116], ["C", 0.1667, 0.6667, 0.2249], ["C", 0.3333, 0.0, 0.2249], ["C", 0.1667, 0.1667, 0.2249], ["C", 0.3333, 0.5, 0.2249], ["C", 0.5, 0.8333, 0.2249], ["C", 0.5, 0.3333, 0.2249], ["C", 0.6667, 0.6667, 0.2249], ["C", 0.8333, 0.0, 0.2249], ["C", 0.6667, 0.1667, 0.2249], ["C", 0.8333, 0.5, 0.2249], ["C", 0.0, 0.8333, 0.2249], ["C", 0.0, 0.3333, 0.2249], ["H", 0.1667, 0.6667, 0.2474], ["H", 0.3333, 0.0, 0.2474], ["H", 0.1667, 0.1667, 0.2474], ["H", 0.3333, 0.5, 0.2474], ["H", 0.5, 0.8333, 0.2474], ["H", 0.5, 0.3333, 0.2474], ["H", 0.6667, 0.6667, 0.2474], ["H", 0.8333, 0.0, 0.2474], ["H", 0.6667, 0.1667, 0.2474], ["H", 0.8333, 0.5, 0.2474], ["H", 0.0, 0.8333, 0.2474], ["H", 0.0, 0.3333, 0.2474], ["O", 0.3639, 0.0874, 0.8385], ["P", 0.9122, 0.8231, 0.756], ["O", 0.6988, 0.3625, 0.6085], ["O", 0.0753, 0.8996, 0.9017], ["O", 0.7424, 0.7908, 0.9157], ["O", 0.8204, 0.4787, 0.6526], ["O", 0.4631, 0.542, 0.8869], ["O", 0.334, 0.6357, 0.6099], ["O", 0.7995, 0.6312, 0.9652], ["O", 0.2506, 0.5487, 0.7879], ["O", 0.4496, 0.4091, 0.8156], ["P", 0.114, 0.8277, 0.879], ["O", 0.5369, 0.9348, 0.8447], ["P", 0.6102, 0.6476, 0.7446], ["O", 0.0923, 0.1072, 0.8655], ["O", 0.9091, 0.962, 0.7538], ["P", 0.3683, 0.3795, 0.8859], ["O", 0.7566, 0.2345, 0.8614], ["O", 0.5645, 0.3822, 0.6813], ["O", 0.9987, 0.1975, 0.6979], ["O", 0.9469, 0.2608, 0.9193], ["O", 0.8174, 0.9951, 0.6529], ["P", 0.9202, 0.6792, 0.8488], ["O", 0.7163, 0.0307, 0.7214], ["O", 0.35, 0.1633, 0.7897], ["O", 0.9972, 0.2596, 0.8433], ["O", 0.2524, 0.4945, 0.7354], ["P", 0.6851, 0.1407, 0.7104], ["O", 0.9383, 0.5141, 0.7519], ["O", 0.5371, 0.8388, 0.9154], ["La", 0.5654, 0.1937, 0.6533], ["O", 0.3097, 0.6457, 0.9667], ["O", 0.4421, 0.2971, 0.8768], ["O", 0.478, 0.0073, 0.9673], ["O", 0.1824, 0.5316, 0.9213], ["O", 0.1993, 0.3641, 0.6096], ["O", 0.0175, 0.3634, 0.6557], ["O", 0.7855, 0.0196, 0.9341], ["O", 0.8217, 0.2077, 0.9662], ["O", 0.2971, 0.1292, 0.6123], ["La", 0.8587, 0.9301, 0.7019], ["O", 0.8321, 0.6359, 0.6097], ["O", 0.9344, 0.5908, 0.8259], ["O", 0.337, 0.001, 0.6526], ["O", 0.1745, 0.8555, 0.6114], ["La", 0.6229, 0.7604, 0.8698], ["O", 0.985, 0.4262, 0.7063], ["O", 0.6926, 0.8619, 0.609], ["O", 0.986, 0.657, 0.878], ["O", 0.626, 0.763, 0.7256], ["P", 0.9654, 0.3013, 0.6834], ["P", 0.3342, 0.4997, 0.6245], ["O", 0.7797, 0.6771, 0.852], ["P", 0.837, 0.5018, 0.6225], ["P", 0.803, 0.1788, 0.9333], ["O", 0.269, 0.3081, 0.9107], ["P", 0.6645, 0.5189, 0.6966], ["O", 0.6569, 0.4801, 0.9215], ["O", 0.9996, 0.8053, 0.7788], ["O", 0.749, 0.276, 0.7322], ["O", 0.5756, 0.8704, 0.7946], ["P", 0.664, 0.8536, 0.9315], ["O", 0.0142, 0.0176, 0.9638], ["O", 0.7428, 0.6902, 0.7642], ["La", 0.048, 0.0941, 0.9166], ["O", 0.9731, 0.5055, 0.609], ["O", 0.9387, 0.785, 0.7265], ["O", 0.802, 0.5044, 0.7075], ["O", 0.5378, 0.1035, 0.7006], ["O", 0.5229, 0.0413, 0.6107], ["O", 0.2807, 0.9029, 0.7977], ["O", 0.3417, 0.1459, 0.9676], ["O", 0.2077, 0.8723, 0.9658], ["O", 0.3407, 0.5011, 0.6547], ["P", 0.3295, 0.2948, 0.8001], ["O", 0.7824, 0.2177, 0.6825], ["O", 0.4709, 0.4996, 0.6097], ["O", 0.0362, 0.5121, 0.9661], ["O", 0.6635, 0.3594, 0.967], ["O", 0.1761, 0.216, 0.8169], ["P", 0.6621, 0.4921, 0.9518], ["O", 0.6384, 0.8103, 0.9638], ["P", 0.8724, 0.4364, 0.7254], ["P", 0.826, 0.0003, 0.6223], ["O", 0.3538, 0.0299, 0.9235], ["O", 0.6723, 0.175, 0.9218], ["O", 0.8111, 0.0286, 0.8685], ["O", 0.2557, 0.3743, 0.8599], ["O", 0.8267, 0.1373, 0.6091], ["P", 0.1305, 0.2336, 0.8476], ["O", 0.4817, 0.586, 0.7657], ["O", 0.0546, 0.8445, 0.848], ["O", 0.5891, 0.5109, 0.7267], ["O", 0.54, 0.0906, 0.8033], ["O", 0.723, 0.6621, 0.6831], ["P", 0.2168, 0.9852, 0.6338], ["O", 0.1692, 0.3732, 0.9652], ["O", 0.2817, 0.3366, 0.7722], ["O", 0.089, 0.9692, 0.6485], ["O", 0.9621, 0.0055, 0.6083], ["La", 0.4991, 0.108, 0.8805], ["P", 0.3055, 0.4977, 0.7637], ["P", 0.3451, 0.0126, 0.9539], ["O", 0.7678, 0.0978, 0.8193], ["P", 0.8257, 0.1523, 0.8506], ["O", 0.2655, 0.8587, 0.8771], ["P", 0.3756, 0.052, 0.8088], ["P", 0.1736, 0.5147, 0.9514], ["O", 0.527, 0.4951, 0.9661], ["P", 0.5962, 0.982, 0.8148], ["La", 0.0999, 0.6623, 0.7883]]}, "structure_after_r2scan": {"lattice_angstrom": [[9.228, 5.328, 0.0], [-9.228, 5.328, 0.0], [0.0, 0.0, 47.593]], "sites_fractional": [["Si", 0.9976, 0.4994, 0.5745], ["Si", 0.1698, 0.8361, 0.5769], ["Si", 0.9932, 0.9995, 0.5746], ["Si", 0.171, 0.3363, 0.5756], ["Si", 0.3338, 0.6629, 0.5757], ["Si", 0.3242, 0.1548, 0.578], ["Si", 0.4951, 0.498, 0.5756], ["Si", 0.6667, 0.834, 0.5746], ["Si", 0.5027, 0.0052, 0.5779], ["Si", 0.6686, 0.3327, 0.5743], ["Si", 0.8328, 0.6619, 0.5753], ["Si", 0.8304, 0.1612, 0.5751], ["C", 0.167, 0.6668, 0.5638], ["C", 0.3334, 0.9985, 0.5626], ["C", 0.1644, 0.1654, 0.5634], ["C", 0.3333, 0.4995, 0.5608], ["C", 0.4987, 0.8332, 0.5638], ["C", 0.4956, 0.3282, 0.5649], ["C", 0.6659, 0.6643, 0.5635], ["C", 0.8303, 0.9983, 0.5603], ["C", 0.6689, 0.1678, 0.5621], ["C", 0.8327, 0.4992, 0.5606], ["C", 0.9992, 0.8327, 0.5638], ["C", 0.9999, 0.3317, 0.5639], ["Si", 0.1672, 0.6673, 0.5233], ["Si", 0.3335, 0.9999, 0.5234], ["Si", 0.1666, 0.1665, 0.5233], ["Si", 0.3334, 0.5, 0.5223], ["Si", 0.4994, 0.8336, 0.5235], ["Si", 0.4983, 0.3314, 0.5237], ["Si", 0.6664, 0.6661, 0.5231], ["Si", 0.8326, 0.9999, 0.5219], ["Si", 0.6671, 0.1666, 0.5229], ["Si", 0.8332, 0.4998, 0.522], ["Si", 1.0, 0.8332, 0.5233], ["Si", 0.9998, 0.3327, 0.5232], ["C", 0.1667, 0.5, 0.5098], ["C", 0.3333, 0.8333, 0.5098], ["C", 0.1667, 1.0, 0.5098], ["C", 0.3333, 0.3333, 0.5098], ["C", 0.5, 0.6667, 0.5098], ["C", 0.5, 0.1667, 0.5098], ["C", 0.6667, 0.5, 0.5098], ["C", 0.8333, 0.8333, 0.5098], ["C", 0.6667, 1.0, 0.5098], ["C", 0.8333, 0.3333, 0.5098], ["C", 0.0, 0.6667, 0.5098], ["C", 0.0, 0.1667, 0.5098], ["Si", 0.1667, 0.5, 0.47], ["Si", 0.3333, 0.8333, 0.47], ["Si", 0.1667, 1.0, 0.47], ["Si", 0.3333, 0.3333, 0.47], ["Si", 0.5, 0.6667, 0.47], ["Si", 0.5, 0.1667, 0.47], ["Si", 0.6667, 0.5, 0.47], ["Si", 0.8333, 0.8333, 0.47], ["Si", 0.6667, 1.0, 0.47], ["Si", 0.8333, 0.3333, 0.47], ["Si", 0.0, 0.6667, 0.47], ["Si", 0.0, 0.1667, 0.47], ["C", 0.1667, 0.6667, 0.4567], ["C", 0.3333, 0.0, 0.4567], ["C", 0.1667, 0.1667, 0.4567], ["C", 0.3333, 0.5, 0.4567], ["C", 0.5, 0.8333, 0.4567], ["C", 0.5, 0.3333, 0.4567], ["C", 0.6667, 0.6667, 0.4567], ["C", 0.8333, 0.0, 0.4567], ["C", 0.6667, 0.1667, 0.4567], ["C", 0.8333, 0.5, 0.4567], ["C", 0.0, 0.8333, 0.4567], ["C", 0.0, 0.3333, 0.4567], ["Si", 0.1667, 0.6667, 0.4171], ["Si", 0.3333, 0.0, 0.4171], ["Si", 0.1667, 0.1667, 0.4171], ["Si", 0.3333, 0.5, 0.4171], ["Si", 0.5, 0.8333, 0.4171], ["Si", 0.5, 0.3333, 0.4171], ["Si", 0.6667, 0.6667, 0.4171], ["Si", 0.8333, 0.0, 0.4171], ["Si", 0.6667, 0.1667, 0.4171], ["Si", 0.8333, 0.5, 0.4171], ["Si", 0.0, 0.8333, 0.4171], ["Si", 0.0, 0.3333, 0.4171], ["C", 1.0, 0.5, 0.404], ["C", 0.1667, 0.8333, 0.404], ["C", 0.0, 0.0, 0.404], ["C", 0.1667, 0.3333, 0.404], ["C", 0.3333, 0.6667, 0.404], ["C", 0.3333, 0.1667, 0.404], ["C", 0.5, 0.5, 0.404], ["C", 0.6667, 0.8333, 0.404], ["C", 0.5, 1.0, 0.404], ["C", 0.6667, 0.3333, 0.404], ["C", 0.8333, 0.6667, 0.404], ["C", 0.8333, 0.1667, 0.404], ["Si", 1.0, 0.5, 0.3642], ["Si", 0.1667, 0.8333, 0.3642], ["Si", 0.0, 0.0, 0.3642], ["Si", 0.1667, 0.3333, 0.3642], ["Si", 0.3333, 0.6667, 0.3642], ["Si", 0.3333, 0.1667, 0.3642], ["Si", 0.5, 0.5, 0.3642], ["Si", 0.6667, 0.8333, 0.3642], ["Si", 0.5, 1.0, 0.3642], ["Si", 0.6667, 0.3333, 0.3642], ["Si", 0.8333, 0.6667, 0.3642], ["Si", 0.8333, 0.1667, 0.3642], ["C", 0.1667, 0.6667, 0.3509], ["C", 0.3333, 0.0, 0.3509], ["C", 0.1667, 0.1667, 0.3509], ["C", 0.3333, 0.5, 0.3509], ["C", 0.5, 0.8333, 0.3509], ["C", 0.5, 0.3333, 0.3509], ["C", 0.6667, 0.6667, 0.3509], ["C", 0.8333, 0.0, 0.3509], ["C", 0.6667, 0.1667, 0.3509], ["C", 0.8333, 0.5, 0.3509], ["C", 0.0, 0.8333, 0.3509], ["C", 0.0, 0.3333, 0.3509], ["H", 0.1667, 0.6667, 0.3285], ["H", 0.3333, 0.0, 0.3285], ["H", 0.1667, 0.1667, 0.3285], ["H", 0.3333, 0.5, 0.3285], ["H", 0.5, 0.8333, 0.3285], ["H", 0.5, 0.3333, 0.3285], ["H", 0.6667, 0.6667, 0.3285], ["H", 0.8333, 0.0, 0.3285], ["H", 0.6667, 0.1667, 0.3285], ["H", 0.8333, 0.5, 0.3285], ["H", 0.0, 0.8333, 0.3285], ["H", 0.0, 0.3333, 0.3285], ["Si", 0.0045, 0.5016, 0.0005], ["Si", 0.17, 0.8372, 0.0012], ["Si", 0.0006, 0.0011, 0.997], ["Si", 0.1679, 0.3384, 0.9997], ["Si", 0.3318, 0.6658, 0.0008], ["Si", 0.3336, 0.1656, 0.0018], ["Si", 0.5045, 0.5003, 0.0001], ["Si", 0.6625, 0.8323, 0.9991], ["Si", 0.497, 0.0013, 0.0018], ["Si", 0.6674, 0.3362, 0.0008], ["Si", 0.8318, 0.6648, 1.0], ["Si", 0.8337, 0.1702, 0.9992], ["C", 0.1676, 0.6693, 0.0138], ["C", 0.3329, 0.0011, 0.0156], ["C", 0.1669, 0.1696, 0.0119], ["C", 0.3375, 0.5013, 0.013], ["C", 0.4983, 0.834, 0.013], ["C", 0.4999, 0.3332, 0.0138], ["C", 0.6676, 0.6691, 0.0131], ["C", 0.8318, 0.0005, 0.0112], ["C", 0.6664, 0.1682, 0.0127], ["C", 0.8366, 0.5008, 0.0132], ["C", 0.9994, 0.833, 0.0118], ["C", 0.0003, 0.3336, 0.0135], ["Si", 0.1665, 0.6672, 0.0532], ["Si", 0.3331, 0.9999, 0.054], ["Si", 0.1663, 0.1674, 0.0523], ["Si", 0.3345, 0.4999, 0.0528], ["Si", 0.4995, 0.8331, 0.0529], ["Si", 0.4996, 0.3332, 0.0532], ["Si", 0.6668, 0.6675, 0.0527], ["Si", 0.8331, 0.9999, 0.0518], ["Si", 0.6667, 0.1671, 0.0528], ["Si", 0.8345, 0.5002, 0.0529], ["Si", 0.9995, 0.833, 0.0522], ["Si", 0.9998, 0.333, 0.0529], ["C", 0.1667, 0.5, 0.066], ["C", 0.3333, 0.8333, 0.066], ["C", 0.1667, 1.0, 0.066], ["C", 0.3333, 0.3333, 0.066], ["C", 0.5, 0.6667, 0.066], ["C", 0.5, 0.1667, 0.066], ["C", 0.6667, 0.5, 0.066], ["C", 0.8333, 0.8333, 0.066], ["C", 0.6667, 1.0, 0.066], ["C", 0.8333, 0.3333, 0.066], ["C", 0.0, 0.6667, 0.066], ["C", 0.0, 0.1667, 0.066], ["Si", 0.1667, 0.5, 0.1058], ["Si", 0.3333, 0.8333, 0.1058], ["Si", 0.1667, 1.0, 0.1058], ["Si", 0.3333, 0.3333, 0.1058], ["Si", 0.5, 0.6667, 0.1058], ["Si", 0.5, 0.1667, 0.1058], ["Si", 0.6667, 0.5, 0.1058], ["Si", 0.8333, 0.8333, 0.1058], ["Si", 0.6667, 1.0, 0.1058], ["Si", 0.8333, 0.3333, 0.1058], ["Si", 0.0, 0.6667, 0.1058], ["Si", 0.0, 0.1667, 0.1058], ["C", 0.1667, 0.6667, 0.1191], ["C", 0.3333, 0.0, 0.1191], ["C", 0.1667, 0.1667, 0.1191], ["C", 0.3333, 0.5, 0.1191], ["C", 0.5, 0.8333, 0.1191], ["C", 0.5, 0.3333, 0.1191], ["C", 0.6667, 0.6667, 0.1191], ["C", 0.8333, 0.0, 0.1191], ["C", 0.6667, 0.1667, 0.1191], ["C", 0.8333, 0.5, 0.1191], ["C", 0.0, 0.8333, 0.1191], ["C", 0.0, 0.3333, 0.1191], ["Si", 0.1667, 0.6667, 0.1587], ["Si", 0.3333, 0.0, 0.1587], ["Si", 0.1667, 0.1667, 0.1587], ["Si", 0.3333, 0.5, 0.1587], ["Si", 0.5, 0.8333, 0.1587], ["Si", 0.5, 0.3333, 0.1587], ["Si", 0.6667, 0.6667, 0.1587], ["Si", 0.8333, 0.0, 0.1587], ["Si", 0.6667, 0.1667, 0.1587], ["Si", 0.8333, 0.5, 0.1587], ["Si", 0.0, 0.8333, 0.1587], ["Si", 0.0, 0.3333, 0.1587], ["C", 1.0, 0.5, 0.1718], ["C", 0.1667, 0.8333, 0.1718], ["C", 0.0, 0.0, 0.1718], ["C", 0.1667, 0.3333, 0.1718], ["C", 0.3333, 0.6667, 0.1718], ["C", 0.3333, 0.1667, 0.1718], ["C", 0.5, 0.5, 0.1718], ["C", 0.6667, 0.8333, 0.1718], ["C", 0.5, 1.0, 0.1718], ["C", 0.6667, 0.3333, 0.1718], ["C", 0.8333, 0.6667, 0.1718], ["C", 0.8333, 0.1667, 0.1718], ["Si", 1.0, 0.5, 0.2116], ["Si", 0.1667, 0.8333, 0.2116], ["Si", 0.0, 0.0, 0.2116], ["Si", 0.1667, 0.3333, 0.2116], ["Si", 0.3333, 0.6667, 0.2116], ["Si", 0.3333, 0.1667, 0.2116], ["Si", 0.5, 0.5, 0.2116], ["Si", 0.6667, 0.8333, 0.2116], ["Si", 0.5, 1.0, 0.2116], ["Si", 0.6667, 0.3333, 0.2116], ["Si", 0.8333, 0.6667, 0.2116], ["Si", 0.8333, 0.1667, 0.2116], ["C", 0.1667, 0.6667, 0.2249], ["C", 0.3333, 0.0, 0.2249], ["C", 0.1667, 0.1667, 0.2249], ["C", 0.3333, 0.5, 0.2249], ["C", 0.5, 0.8333, 0.2249], ["C", 0.5, 0.3333, 0.2249], ["C", 0.6667, 0.6667, 0.2249], ["C", 0.8333, 0.0, 0.2249], ["C", 0.6667, 0.1667, 0.2249], ["C", 0.8333, 0.5, 0.2249], ["C", 0.0, 0.8333, 0.2249], ["C", 0.0, 0.3333, 0.2249], ["H", 0.1667, 0.6667, 0.2474], ["H", 0.3333, 0.0, 0.2474], ["H", 0.1667, 0.1667, 0.2474], ["H", 0.3333, 0.5, 0.2474], ["H", 0.5, 0.8333, 0.2474], ["H", 0.5, 0.3333, 0.2474], ["H", 0.6667, 0.6667, 0.2474], ["H", 0.8333, 0.0, 0.2474], ["H", 0.6667, 0.1667, 0.2474], ["H", 0.8333, 0.5, 0.2474], ["H", 0.0, 0.8333, 0.2474], ["H", 0.0, 0.3333, 0.2474], ["O", 0.3762, 0.0245, 0.8414], ["P", 0.9248, 0.7793, 0.7579], ["O", 0.6995, 0.3578, 0.609], ["O", 0.0417, 0.8166, 0.9038], ["O", 0.6931, 0.7504, 0.9189], ["O", 0.8302, 0.4747, 0.6528], ["O", 0.4494, 0.48, 0.889], ["O", 0.3326, 0.6341, 0.6099], ["O", 0.8043, 0.6337, 0.9657], ["O", 0.2412, 0.4688, 0.7828], ["O", 0.466, 0.3463, 0.8176], ["P", 0.1024, 0.7578, 0.8824], ["O", 0.5418, 0.8524, 0.8498], ["P", 0.6236, 0.6073, 0.7477], ["O", 0.1155, 0.0361, 0.8657], ["O", 0.9241, 0.9199, 0.7571], ["P", 0.3637, 0.3156, 0.8878], ["O", 0.7676, 0.1505, 0.8628], ["O", 0.5745, 0.3599, 0.6816], ["O", 0.0029, 0.1609, 0.6972], ["O", 0.964, 0.2349, 0.9193], ["O", 0.8156, 0.98, 0.6534], ["P", 0.9259, 0.6021, 0.8501], ["O", 0.7176, 0.9953, 0.7214], ["O", 0.3798, 0.1032, 0.7919], ["O", 0.0043, 0.173, 0.8431], ["O", 0.2841, 0.4123, 0.7319], ["P", 0.6904, 0.1085, 0.7107], ["O", 0.9499, 0.4794, 0.7516], ["O", 0.521, 0.851, 0.9188], ["La", 0.5732, 0.1741, 0.6545], ["O", 0.3077, 0.6438, 0.9667], ["O", 0.4487, 0.2417, 0.8816], ["O", 0.474, 0.0029, 0.9672], ["O", 0.1804, 0.5242, 0.9214], ["O", 0.2019, 0.3627, 0.6097], ["O", 0.0171, 0.3262, 0.6551], ["O", 0.7838, 0.9987, 0.9325], ["O", 0.8308, 0.1928, 0.9656], ["O", 0.2914, 0.121, 0.6121], ["La", 0.8652, 0.8949, 0.7048], ["O", 0.8315, 0.6306, 0.61], ["O", 0.9482, 0.5213, 0.8267], ["O", 0.3384, 0.9968, 0.6524], ["O", 0.1784, 0.8493, 0.6112], ["La", 0.6351, 0.6789, 0.8711], ["O", 0.9965, 0.3912, 0.7063], ["O", 0.6927, 0.8556, 0.609], ["O", 0.9881, 0.5825, 0.8798], ["O", 0.6364, 0.7272, 0.7304], ["P", 0.9703, 0.2653, 0.683], ["P", 0.3348, 0.4995, 0.6246], ["O", 0.78, 0.5899, 0.8529], ["P", 0.8385, 0.4969, 0.6227], ["P", 0.8185, 0.1654, 0.9323], ["O", 0.2534, 0.2454, 0.9111], ["P", 0.6789, 0.492, 0.6978], ["O", 0.6741, 0.4882, 0.9214], ["O", 0.0156, 0.7563, 0.7794], ["O", 0.7585, 0.2431, 0.7326], ["O", 0.5607, 0.7784, 0.7994], ["P", 0.6424, 0.8442, 0.9325], ["O", 0.0079, 0.0019, 0.964], ["O", 0.7557, 0.6485, 0.7674], ["La", 0.0323, 0.032, 0.9145], ["O", 0.9743, 0.5018, 0.6088], ["O", 0.9423, 0.7424, 0.7278], ["O", 0.8135, 0.4689, 0.7067], ["O", 0.5439, 0.0753, 0.7011], ["O", 0.5217, 0.0354, 0.6104], ["O", 0.2953, 0.8394, 0.801], ["O", 0.3392, 0.1407, 0.9674], ["O", 0.2027, 0.8665, 0.9667], ["O", 0.3418, 0.502, 0.6548], ["P", 0.3515, 0.2319, 0.8011], ["O", 0.7879, 0.188, 0.6831], ["O", 0.4724, 0.5013, 0.6098], ["O", 0.0348, 0.5079, 0.9661], ["O", 0.6679, 0.3607, 0.9666], ["O", 0.1939, 0.1478, 0.8166], ["P", 0.6697, 0.4955, 0.9516], ["O", 0.6246, 0.8126, 0.9653], ["P", 0.8833, 0.4023, 0.7252], ["P", 0.8254, 0.9926, 0.6229], ["O", 0.3394, 0.0123, 0.9237], ["O", 0.6923, 0.1725, 0.9214], ["O", 0.8323, 0.9541, 0.8724], ["O", 0.2619, 0.3045, 0.8594], ["O", 0.8233, 0.1295, 0.6099], ["P", 0.1451, 0.1585, 0.8472], ["O", 0.4914, 0.5306, 0.7678], ["O", 0.051, 0.7706, 0.8503], ["O", 0.6086, 0.4777, 0.7283], ["O", 0.5554, 0.0163, 0.8087], ["O", 0.7352, 0.6371, 0.6851], ["P", 0.2167, 0.9779, 0.6338], ["O", 0.1711, 0.3724, 0.9655], ["O", 0.3075, 0.272, 0.7727], ["O", 0.0863, 0.9546, 0.6485], ["O", 0.9628, 0.0021, 0.6085], ["La", 0.5006, 0.0384, 0.884], ["P", 0.3183, 0.4249, 0.7617], ["P", 0.339, 0.0049, 0.9542], ["O", 0.7706, 0.9953, 0.8227], ["P", 0.8366, 0.0682, 0.8525], ["O", 0.2576, 0.8018, 0.883], ["P", 0.393, 0.9881, 0.812], ["P", 0.1725, 0.5103, 0.9515], ["O", 0.5324, 0.4961, 0.9656], ["P", 0.5957, 0.8947, 0.8194], ["La", 0.1135, 0.6068, 0.7886]]}, "definitions": "The barrier for holes is the channel's valence edge less the insulator's, and that for electrons is the insulator's conduction edge less the channel's. By our own rule, the glass's valence edge passes over one filled level for every 20 anions, which in oxides usually puts it 0.2 to 0.7 eV under the highest, and with nitrogen can put it further. Its conduction edge passes over up to as many empty levels that are spread over fewer than ten atoms.", "run_times": ["r²SCAN and HSE06 on the channel's crystal (8 atoms): 8 s on 16 vCPUs (Intel Xeon).", "melt, quench and vibrations of the glass with PET-MAD, 6 runs (99 atoms): 812 to 2,364 s each on 4 vCPUs (AMD EPYC, Intel Xeon).", "r²SCAN relaxation of the glass in the DFT code, 6 runs (99 atoms): 220 to 445 s each on 16 vCPUs (AMD EPYC).", "levels of the glass in the DFT code, once with HSE06 and twice with dielectric-dependent PBE0, 6 runs (99 atoms): 234 to 857 s each on 16 vCPUs (AMD EPYC, Intel Xeon).", "melt and quench of the insulator on the channel with PET-MAD, 10 runs (279 atoms): 744 to 5,520 s each on 16 vCPUs (AMD EPYC, Intel Xeon).", "r²SCAN relaxation of the stack in the DFT code, 10 runs (375 atoms): 284 to 669 s each on 16 vCPUs (AMD EPYC, Intel Xeon)."]}